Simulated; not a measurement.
{"formula": "Mg2Ag2Ga", "space_group": "Cmc2_1", "property": "plasma frequency and Fermi velocity", "method": {"name": "r²SCAN", "program": "The DFT code and BoltzTraP2 26.3.1", "known_error": "In our tests on 28 metals, its plasma frequencies missed the measured ones by 13% in the median and were mostly too high, most of all in the magnets Fe and FeSn, at 1.7 and 2.6 times the measured."}, "notes": ["BoltzTraP2 interpolated the bands from 3545 irreducible k-points. The sums over the Fermi surface are at 300 K, without spin–orbit coupling. The plasma frequency is Drude's, unscreened. All electrons are taken to have one mean free path λ, which isn't calculated. Correlations that make electrons heavier are left out."], "values": {"plasma_frequency_eV": 5.7, "rms_fermi_velocity_1e5_m_per_s": 9.62, "resistivity_times_mean_free_path_1e-16_ohm_m2": 15.8, "lowest_plasma_frequency_eV": 4.64, "highest_plasma_frequency_eV": 6.96, "resistivity_times_mean_free_path_along_best_axis_1e-16_ohm_m2": 11.2, "resistivity_times_mean_free_path_along_worst_axis_1e-16_ohm_m2": 21.9}, "structure": {"cell": {"a": 4.344, "b": 14.82, "c": 5.657}, "sites": [["Mg", "4a", 0, 0.017, 0], ["Mg", "4a", 0, 0.218, 0.0337], ["Ag", "4a", 0, 0.1649, 0.5435], ["Ag", "4a", 0, 0.3919, 0.7486], ["Ga", "4a", 0, 0.3967, 0.267]], "relaxed_in": "r²SCAN", "starting_structure": "a calculated one from the Alexandria database"}, "ground_state": {"method": "r²SCAN", "program": "dft", "energy_above_hull_meV_per_atom": 70, "magnetic_order": "none"}, "notes_on_the_results": {"notes": ["The plasma frequency is 6.96 eV along a, 5.24 along c and 4.64 along b, with a root mean square of 5.70. On their own k-mesh, these sums have 0.24 states per eV and atom at the Fermi level.", "The resistivity times λ is 11.2 × 10⁻¹⁶ Ω m² along a, 18.2 along c and 21.9 along b, with a harmonic mean of 15.8."]}, "run_times": {"this_property": ["r²SCAN single point with band energies, 12 runs (10 atoms, 240 k-points): from 10 s (bands at 216 k-points) to 47 s (bands at 1,181 k-points) on 16 vCPUs, summing to 5.2 min.", "BoltzTraP2, band interpolation and Boltzmann transport, 4 runs (10 atoms, 6 bands): from 9 s (216 irreducible k-points) to 19 s (1,326 irreducible k-points) on 4 vCPUs (AMD EPYC), summing to 49 s.", "BoltzTraP2, band interpolation and Boltzmann transport (10 atoms, 6 bands, 3,545 irreducible k-points): 43 s on 32 vCPUs (AMD EPYC).", "Together these used 1.8 vCPU-hours."]}}